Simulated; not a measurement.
{"formula": "ScMnIn5", "space_group": "P4/mmm", "property": "magnetocrystalline anisotropy and orbital moments", "method": {"name": "r²SCAN with spin–orbit coupling, in the projected form, by second variation, summed by tetrahedra", "program": "dft", "known_error": "On 20 ferromagnetic metals in our tests, given their measured structures and orders, it had the measured easy direction for 16 and the anisotropy constant within a factor of two for 10, but another order can reverse its sign. r²SCAN has no unique form for spins that can tilt. On 60 random magnets with small cells, in the DFT code but with smearing, older PAW data and coarser k-meshes, the spin–orbit part in its multicollinear form, which we trust less, differed from the projected form's by a median of 21%, and had the other sign for 6. In the projected form, second variation came within 10% of self-consistent runs for 56 of the 58 of those that had both."}, "notes": ["In the calculated order, spins are opposed in all of the Mn–Mn pairs at 4.64 Å and in none at 6.56 Å. The real crystal's pattern can be another.", "The anisotropy is for 0 K, and includes the dipolar energy. We haven't tested the orbital moments against measurements.", "The remaining notes are on the crystal's structure and ground state.", "r²SCAN can give a metal moments that are too large, or that the real one lacks, and can choose the wrong order."], "structure": {"cell": {"a": 4.637, "c": 7.362}, "sites": [["Sc", "1a", 0, 0, 0], ["Mn", "1b", 0, 0, 0.5], ["In", "1c", 0.5, 0.5, 0], ["In", "4i", 0, 0.5, 0.2918]], "relaxed_in": "r²SCAN", "starting_structure": "a calculated one from the Alexandria database"}, "values": {"anisotropy_constant_MJ_per_m3": -0.012, "anisotropy_energy_meV_per_magnetic_atom": -0.012, "easy_plane_at_right_angles_to": "c", "direction_is_clear_of_the_k_point_error": false, "orbital_moments_μB": {"spins along c": {"Sc": -0.006, "Mn": 0.0}, "spins along a": {"Sc": -0.014, "Mn": 0.012}}}, "ground_state": {"method": "r²SCAN", "program": "dft", "energy_above_hull_meV_per_atom": 5, "magnetic_order": "antiferromagnetic"}, "notes_on_the_results": {"notes": ["Spin–orbit coupling is added to the collinear state by second variation. In r²SCAN the spin moments within atomic spheres are Sc ±0.25, Mn ±3.64 μB.", "The spins come out lying in the plane at right angles to c. Along c they cost 0.0116 meV per magnetic atom more, so K = −0.0117 MJ/m³, to within about 0.0265 from the k-points and how they are summed. K is too near its error, so which direction is easier isn't settled.", "In meV per magnetic atom, the energy along a less that along c is made of −0.052 from spin–orbit coupling in second variation with smearing, +0.020 from removing the smearing and +0.021 from the dipolar fields between the atoms (without a sample's shape). Half the change in each element's spin–orbit energy is Sc −0.005, Mn +0.019, In −0.065. That splits what two elements cause together equally between them, and would add up to the first part if second order were exact.", "Orbital moments are means over a site's atoms, projected on orthogonalised (Löwdin) atomic orbitals, in second variation, and positive where parallel to the atom's spin.", "The dipolar part is summed over the spin density of the run without spin–orbit coupling. It leaves out each atom's field on itself, taking an atom to be all the points that lie nearest to it. With touching spheres as the atoms, it would be +0.0212 meV per magnetic atom, in place of +0.0206.", "In its projected form, r²SCAN sees the spin density only along the direction that is being tested, so a tilt of the spins away from that direction has no exchange field.", "The finest k-mesh has 1,024 points. The directions' energies are summed on it by tetrahedra, which have no smearing but converge more slowly with the k-mesh. The density, the spin and orbital moments and the elements' shares have a Gaussian smearing of 0.1 eV. The PAW data and the cutoff, of 528 eV, are the defaults of the DFT code."]}, "run_times": {"this_property": ["r²SCAN single point (14 atoms, 128 k-points, spin-polarised): 49 s on 4 vCPUs (Intel Xeon).", "NumPy and SciPy, dipolar sum over the spin density: 14 s on 4 vCPUs (Intel Xeon).", "r²SCAN single point with force-theorem magnetic anisotropy, continued from the converged state (14 atoms, 128 k-points, 1,024-point k-mesh for the non-self-consistent bands, spin-polarised): 11 min on 4 vCPUs (Intel Xeon).", "Together these used 47 vCPU-minutes."]}}